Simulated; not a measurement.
{"formula": "LaCrTeO6", "space_group": "P-31c", "property": "electric field gradients and quadrupole couplings", "method": {"name": "r²SCAN+U (U = 1 eV on Cr)", "program": "dft", "known_error": "In our tests on 74 crystals, none a known magnet or with a U, 83 quadrupole couplings lay typically 10% from the measured ones, but small ones can be far off, and in four salts with nearly degenerate d orbitals Fe's Mössbauer splittings were mostly 1.6 to 3 times too large."}, "notes": ["The gradients are for atoms at rest. Vzz is the tensor's principal value of largest size. A coupling is the size of eQVzz/h, for the isotope's tabulated quadrupole moment Q (Stone, IAEA, INDC(NDS)-0833, 2021).", "Spin–orbit coupling is left out, which can move the gradients at and beside Te. In our tests it moved some heavy elements' by next to nothing, and Bi's in Bi₂Se₃ by over half.", "The gradients are those of the magnetic state, whose order, uneven filling of the orbitals or slight distortion can give a site a gradient or an asymmetry that the structure's symmetry forbids. Where it makes a site's atoms differ, the largest is given. An NQR line leaves out the hyperfine field of that order, which would split it.", "The remaining notes are on the crystal's structure and ground state.", "In our tests on oxides, the gap in r²SCAN with a U missed measured ones by 0.5 eV on average, and was about as often too wide as too narrow.", "r²SCAN+U can choose the wrong magnetic order, or give one to a crystal that really has none."], "values": {"sites": {"La": {"Vzz_1e21_V_per_m2": -11.2, "asymmetry": 0.0, "Vzz_axis": "along c", "isotope": "139La", "quadrupole_coupling_size_MHz": 55.8, "highest_NQR_line_MHz": 12.0}, "Cr": {"Vzz_1e21_V_per_m2": 1.0, "asymmetry": 0.02, "isotope": "53Cr", "quadrupole_coupling_size_MHz": 3.63, "highest_NQR_line_MHz": 1.81}, "Te": {"Vzz_1e21_V_per_m2": 2.82, "asymmetry": 0.04}, "O": {"Vzz_1e21_V_per_m2": 9.57, "asymmetry": 0.57, "isotope": "17O", "quadrupole_coupling_size_MHz": 5.92, "highest_NQR_line_MHz": 1.68}}}, "structure": {"cell": {"a": 5.173, "c": 10.421}, "sites": [["La", "2b", 0, 0, 0], ["Cr", "2c", "1/3", "2/3", 0.25], ["Te", "2d", "2/3", "1/3", 0.25], ["O", "12i", 0.0089, 0.3757, 0.6462]], "relaxed_in": "r²SCAN+U (U = 1 eV on Cr)", "starting_structure": "a calculated one from the Materials Project"}, "ground_state": {"method": "r²SCAN+U", "program": "dft", "energy_above_hull_meV_per_atom": 0, "magnetic_order": "antiferromagnetic"}, "run_times": {"this_property": ["r²SCAN+U single point with electric field gradients (36 atoms, 128 k-points, spin-polarised): 63 s on 16 vCPUs (AMD EPYC)."]}}